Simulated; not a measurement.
{"formula": "Pd3AuZn4", "space_group": "P4/mmm", "property": "electric field gradients and quadrupole couplings", "method": {"name": "r²SCAN", "program": "our DFT code", "known_error": "These runs use's own PAW data, which differ from the ground state's."}, "notes": ["The gradients are for atoms at rest. Vzz is the tensor's principal value of largest size. A coupling is the size of eQVzz/h, for the isotope's tabulated quadrupole moment Q (Stone, IAEA, INDC(NDS)-0833, 2021). A site's number counts its element's sites in the structure's order.", "Spin–orbit coupling is left out, which can move the gradients at and beside Au. In our tests it moved some heavy elements' by next to nothing, and Bi's in Bi₂Se₃ by over half."], "caution": "Some of these results are doubtful; see the notes after them.", "values": {"sites": {"Pd1": {"Vzz_1e21_V_per_m2": 3.04, "asymmetry": 0.0, "isotope": "105Pd", "quadrupole_coupling_size_MHz": 48.4, "highest_NQR_line_MHz": 14.5}, "Pd2": {"Vzz_1e21_V_per_m2": 4.22, "asymmetry": 0.0, "isotope": "105Pd", "quadrupole_coupling_size_MHz": 67.3, "highest_NQR_line_MHz": 20.2}, "Au": {"Vzz_1e21_V_per_m2": 8.56, "asymmetry": 0.0, "Vzz_axis": "along c", "isotope": "197Au", "quadrupole_coupling_size_MHz": 113, "highest_NQR_line_MHz": 56.6}, "Zn1": {"Vzz_1e21_V_per_m2": -1.51, "asymmetry": 0.0, "isotope": "67Zn", "quadrupole_coupling_size_MHz": 4.47, "highest_NQR_line_MHz": 1.34}, "Zn2": {"Vzz_1e21_V_per_m2": -1.0, "asymmetry": 0.0, "isotope": "67Zn", "quadrupole_coupling_size_MHz": 2.94, "highest_NQR_line_MHz": 0.882}}}, "structure": {"cell": {"a": 2.92, "c": 13.477}, "sites": [["Pd", "1a", 0, 0, 0], ["Pd", "2g", 0, 0, 0.2428], ["Au", "1b", 0, 0, 0.5], ["Zn", "2h", 0.5, 0.5, 0.1216], ["Zn", "2h", 0.5, 0.5, 0.3642]], "relaxed_in": "r²SCAN", "starting_structure": "a calculated one from the Alexandria database"}, "ground_state": {"method": "r²SCAN", "program": "our DFT code", "energy_above_hull_meV_per_atom": 8, "magnetic_order": "none"}, "notes_on_the_results": {"notes": ["At Au, a coarser mesh of k-points changes the gradient by 6%.", "By Löwdin's projections in our DFT code, Au's d orbitals hold 9.78 electrons, and dxy + dx²−y² − (dxz + dyz)/2 − dz² is −0.01, with z along the axis of Vzz. These counts move charge from anions to cations, so they compare only between sites with like neighbours, and to about 0.03 electron. A positive imbalance makes Vzz more positive, but uneven p orbitals, which aren't counted, often outweigh it.", "The gradient at Pd1 and Pd2 is what is left of large parts that cancel. In our repeats of gradients over 0.3 × 10²¹ V/m² that passed our other checks, our DFT code's and VASP's sizes differed by over a quarter at 3 of 36 sites of Pd.", "The gradient at Au is less sure than the known error says. Those of linear gold(I) were 11 to 38% too small, and those of square-planar gold(III) up to 1.9 mm/s off, most of all where the measured one is near zero.", "At Pd1, Pd2, Zn1 and Zn2, a coarser mesh of k-points may change the gradient by up to a quarter, or by 0.04 × 10²¹ V/m² where it is small."]}, "run_times": {"this_property": ["Our DFT code, r²SCAN single point with electric field gradients (8 atoms, 3,528 k-points): 70 s on 4 vCPUs (Intel Xeon).", "Our DFT code, r²SCAN single point with electric field gradients on a coarser k-mesh as a check (8 atoms, 1,734 k-points): 22 s on 4 vCPUs (Intel Xeon).", "Our DFT code, r²SCAN single point (8 atoms, 864 k-points): 26 s on 4 vCPUs (AMD EPYC).", "Together these used 7.9 vCPU-minutes."]}}